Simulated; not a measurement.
{"formula": "Sr3In4Al2", "space_group": "Cm", "property": "plasma frequency and Fermi velocity", "method": {"name": "r²SCAN", "program": "The DFT code and BoltzTraP2 26.3.1", "known_error": "In our tests on 28 metals, its plasma frequencies missed the measured ones by 13% in the median and were mostly too high, most of all in the magnets Fe and FeSn, at 1.7 and 2.6 times the measured."}, "notes": ["BoltzTraP2 interpolated the bands from 15594 irreducible k-points. The sums over the Fermi surface are at 300 K, without spin–orbit coupling. The plasma frequency is Drude's, unscreened. All electrons are taken to have one mean free path λ, which isn't calculated. Correlations that make electrons heavier are left out."], "structure": {"cell": {"a": 11.598, "b": 4.999, "c": 18.296, "beta": 106.72}, "sites": [["Sr", "2a", 0, 0, 0], ["Sr", "2a", 0.1061, 0, 0.8014], ["Sr", "2a", 0.3307, 0, 0.6643], ["Sr", "2a", 0.4372, 0, 0.4665], ["Sr", "2a", 0.6635, 0, 0.3298], ["Sr", "2a", 0.7722, 0, 0.1346], ["In", "2a", 0.1345, 0, 0.4749], ["In", "2a", 0.2957, 0, 0.9911], ["In", "2a", 0.4346, 0, 0.8674], ["In", "2a", 0.4753, 0, 0.1461], ["In", "2a", 0.626, 0, 0.6557], ["In", "2a", 0.7654, 0, 0.5326], ["In", "2a", 0.804, 0, 0.8103], ["In", "2a", 0.9599, 0, 0.3185], ["Al", "2a", 0.0156, 0, 0.5977], ["Al", "2a", 0.0961, 0, 0.2013], ["Al", "2a", 0.3396, 0, 0.2637], ["Al", "2a", 0.6848, 0, 0.9327]], "relaxed_in": "r²SCAN", "starting_structure": "a calculated one from the Materials Project"}, "values": {"plasma_frequency_eV": 2.56, "rms_fermi_velocity_1e5_m_per_s": 5.29, "resistivity_times_mean_free_path_1e-16_ohm_m2": 42.5, "lowest_plasma_frequency_eV": 2.0, "highest_plasma_frequency_eV": 3.05, "resistivity_times_mean_free_path_along_best_axis_1e-16_ohm_m2": 32.3, "resistivity_times_mean_free_path_along_worst_axis_1e-16_ohm_m2": 65.0}, "ground_state": {"method": "r²SCAN", "program": "dft", "energy_above_hull_meV_per_atom": 20, "magnetic_order": "none"}, "notes_on_the_results": {"notes": ["The plasma frequency is 3.05 eV along b, 2.53 at 10° from the normal to the bc plane and 2.00 at 10° from c, with a root mean square of 2.56. On their own k-mesh, these sums have 0.25 states per eV and atom at the Fermi level.", "The resistivity times λ is 32.3 × 10⁻¹⁶ Ω m² along b, 41.3 at 11° from the normal to the bc plane and 65.0 at 11° from c, with a harmonic mean of 42.5."]}, "run_times": {"this_property": ["r²SCAN single point with band energies, 25 runs (18 atoms, 120 k-points): from 35 s (bands at 60 k-points) to 4.3 min (bands at 1,732 k-points) on 16 vCPUs, summing to 68 min.", "BoltzTraP2, band interpolation and Boltzmann transport, 5 runs (18 atoms, 9 bands): from 3 s (60 irreducible k-points) to 27 s (2,378 irreducible k-points) on 4 vCPUs (AMD EPYC), summing to 41 s.", "BoltzTraP2, band interpolation and Boltzmann transport, 2 runs (18 atoms, 9 bands): 2.1 min (6,620 irreducible k-points) and 14 min (15,594 irreducible k-points) on 32 vCPUs (AMD EPYC).", "Together these used 27 vCPU-hours."]}}